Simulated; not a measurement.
{"formula": "Mg6Au5As", "space_group": "Immm", "property": "orbital make-up of the electronic states", "method": {"name": "r²SCAN, with Löwdin's projections of the states", "program": "our DFT code", "known_error": "In our tests on 61 crystals, our DFT code and VASP agreed within 0.05 eV on a centre and 1 point on a share nine times in ten, but another choice of orbitals often changes a share by 10 to 60% of itself, and typically moves a centre by 0.1 eV, or by 0.3 for an early metal's d and 0.7 for a metal's p."}, "notes": ["Our DFT code projects the states on free atoms' orbitals, made orthogonal by Löwdin's method, and our own script averages over energy, so counts and shares are approximate.", "A shell's centre is the mean energy of the middle 80% of its filled states, over all its element's atoms, and its marks are the means around their 10% and 90% points. Its count includes its share of the bonds, so a formally empty shell has one too.", "Energies are from the Fermi level, and states are counted down to −12 eV, or −17 for As 4s and As 4p. A shell may have gaps between its marks, so its centre is a mean and needn't be a level. Weight in a distant band can pull a mark far out, and the centre too.", "Densities of states are of both spins, and are converged to about 5%, except beside narrow peaks and in dips. Those at the Fermi level are averaged over about 0.1 eV, so beside a steep edge they take in its tail.", "These states are calculated without spin–orbit coupling, which would split Au 5d."], "caution": "Some of these results are doubtful; see the notes after them.", "structure": {"cell": {"a": 4.634, "b": 6.563, "c": 14.024}, "sites": [["Mg", "4g", 0, 0.2497, 0], ["Mg", "8l", 0, 0.2484, 0.3331], ["Au", "2b", 0, 0.5, 0.5], ["Au", "4i", 0, 0, 0.1629], ["Au", "4j", 0.5, 0, 0.3254], ["As", "2c", 0.5, 0.5, 0]], "relaxed_in": "r²SCAN", "starting_structure": "a calculated one from the Alexandria database"}, "values": {"filled_shells": {"Au 5d": {"electrons_per_atom": 9.8, "centre_eV": -5.09, "lower_mark_eV": -6.1, "upper_mark_eV": -3.9}, "As 4s": {"electrons_per_atom": 1.9, "centre_eV": -11.23, "lower_mark_eV": -12.0, "upper_mark_eV": -5.1}, "As 4p": {"electrons_per_atom": 4.6, "centre_eV": -3.46, "lower_mark_eV": -6.4, "upper_mark_eV": -1.0}}, "states_at_the_fermi_level_per_eV_per_atom": 0.32, "mean_states_per_eV_per_atom_in_ranges_from_the_fermi_level": {"−1.5 to 0 eV": 0.26, "−0.3 to 0 eV": 0.27, "0 to 0.3 eV": 0.31, "0 to 1.5 eV": 0.26}, "shares_at_the_fermi_level_percent": {"As 4p": 10, "Au 5d": 6, "As 4s": 1, "the rest": 82}, "states_at_the_fermi_level_per_eV_per_atom_of_its_element": {"Au 5d": 0.047, "As 4s": 0.037, "As 4p": 0.4}}, "ground_state": {"method": "r²SCAN", "program": "our DFT code", "energy_above_hull_meV_per_atom": 80, "magnetic_order": "none"}, "notes_on_the_results": {"notes": ["Within 1.5 eV of the Fermi level the density of states, per eV and atom and averaged over about 0.1 eV, is highest (0.33) at +0.05 eV. Within 1.5 eV of the Fermi level it is lowest (0.22) at +0.90 eV.", "The rest of the states lies in shells that aren't named, such as most elements' outer s, or in no orbital, as between the atoms. At the Fermi level it is so large that the named shells are a poor description. Most metals' empty p shells aren't projected on, so their neighbours' counts and shares take in part of that weight."]}, "run_times": {"this_property": ["Our DFT code, r²SCAN single point with density of states (12 atoms, 8×8×8 k-mesh, 15×15×15 k-mesh for the density of states): 80 s on 16 vCPUs (Intel Xeon)."]}}